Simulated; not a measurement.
{"formula": "RhSbSe", "space_group": "P2_13", "property": "phonon spectrum", "method": {"name": "harmonic phonons by finite displacements in r²SCAN", "program": "The DFT code for the forces and phonopy 4.13 for the interpolation, with our own scripts for the force constants and sums", "known_error": "In our tests of r²SCAN on insulators without moments, the highest optical frequency at Γ, without any longitudinal shift, was typically 1.3% from the measured one (91 crystals) and the entropy at 298 K 1.2% (62), with nine in ten within about 6 and 4%, but one soft polar mode was 30% too low."}, "notes": ["The force constants are from frozen waves at 4 distinct wavevectors, on a superlattice that is at least 12 Å across.", "The LO–TO splitting is from Born charges and ε∞ found by perturbation theory with r²SCAN.", "The optical frequencies at Γ are without the shift of the longitudinal modes.", "The sums over the modes are given whether or not the crystal survives to each temperature, and leave out anharmonicity and thermal expansion.", "An instability between the calculated wavevectors could be missed, as could a weak one to a uniform strain.", "The Debye temperature is that of a Debye spectrum with the same mean frequency, and can lie far from the usual one, which rests on the sound waves.", "The dispersion's lines are in the reciprocal axes of the conventional cell, and run from Γ up to the wave that doubles the primitive cell. A point with * is interpolated, which is least sure for the lowest branches, and can make a real mode imaginary. At ζ = 0 the longitudinal modes have their shift for that direction.", "The values leave out spin–orbit coupling."], "caution": "The crystal's structure or ground state is in some doubt; see the notes after the results.", "values": {"has_imaginary_modes": false, "highest_frequency_cm-1": 255, "optical_frequencies_at_gamma_cm-1": [104, 106, 106, 106, 119, 119, 156, 156, 156, 168, 168, 173, 173, 173, 185, 190, 190, 190, 199, 199, 199, 212, 217, 217, 217, 223, 223, 225, 225, 225, 243, 243, 243], "highest_longitudinal_frequency_at_gamma_cm-1": 255, "frequencies_at_zone_boundary_cm-1": {"X": [69, 69, 72, 72, 123, 123, 127, 127, 129, 129, 137, 137, 160, 160, 160, 160, 175, 175, 200, 200, 204, 204, 208, 208, 212, 212, 219, 219, 223, 223, 230, 230, 233, 233, 240, 240], "M": [94, 94, 97, 97, 112, 112, 114, 114, 127, 127, 134, 134, 163, 163, 167, 167, 177, 177, 179, 179, 209, 209, 212, 212, 220, 220, 224, 224, 226, 226, 227, 227, 234, 234, 237, 237], "R": [107, 107, 107, 107, 111, 111, 111, 111, 123, 123, 123, 123, 166, 166, 166, 166, 189, 189, 189, 189, 198, 198, 198, 198, 225, 225, 225, 225, 229, 229, 229, 229, 241, 241, 241, 241]}, "dispersion_cm-1": {"(ζ, 0, 0)": {"ζ = 0": [0, 0, 0, 104, 106, 106, 107, 119, 119, 156, 156, 156, 168, 168, 173, 173, 180, 185, 189, 189, 190, 199, 199, 199, 212, 217, 217, 217, 223, 223, 225, 225, 227, 243, 243, 255], "ζ = 1/4*": [36, 38, 70, 97, 98, 111, 119, 119, 124, 144, 145, 152, 162, 166, 171, 174, 176, 177, 193, 195, 195, 201, 202, 206, 214, 215, 218, 220, 220, 221, 225, 227, 229, 239, 241, 250], "ζ = 1/2": [69, 69, 72, 72, 123, 123, 127, 127, 129, 129, 137, 137, 160, 160, 160, 160, 175, 175, 200, 200, 204, 204, 208, 208, 212, 212, 219, 219, 223, 223, 230, 230, 233, 233, 240, 240]}, "(ζ, ζ, 0)": {"ζ = 0": [0, 0, 0, 104, 106, 106, 107, 119, 119, 156, 156, 156, 168, 168, 173, 173, 180, 185, 189, 189, 190, 199, 199, 199, 212, 217, 217, 217, 223, 223, 225, 225, 227, 243, 243, 255], "ζ = 1/4*": [53, 60, 89, 98, 104, 108, 117, 119, 129, 136, 138, 143, 159, 163, 169, 171, 178, 181, 184, 198, 199, 204, 206, 207, 215, 218, 219, 220, 223, 223, 225, 229, 230, 236, 239, 247], "ζ = 1/2": [94, 94, 97, 97, 112, 112, 114, 114, 127, 127, 134, 134, 163, 163, 167, 167, 177, 177, 179, 179, 209, 209, 212, 212, 220, 220, 224, 224, 226, 226, 227, 227, 234, 234, 237, 237]}, "(ζ, ζ, ζ)": {"ζ = 0": [0, 0, 0, 104, 106, 106, 107, 119, 119, 156, 156, 156, 168, 168, 173, 173, 180, 185, 189, 189, 190, 199, 199, 199, 212, 217, 217, 217, 223, 223, 225, 225, 227, 243, 243, 255], "ζ = 1/4*": [69, 69, 98, 104, 106, 110, 119, 120, 127, 132, 133, 135, 160, 162, 162, 175, 175, 183, 186, 190, 203, 207, 207, 209, 218, 219, 219, 223, 223, 225, 226, 231, 232, 234, 238, 245], "ζ = 1/2": [107, 107, 107, 107, 111, 111, 111, 111, 123, 123, 123, 123, 166, 166, 166, 166, 189, 189, 189, 189, 198, 198, 198, 198, 225, 225, 225, 225, 229, 229, 229, 229, 241, 241, 241, 241]}}, "density_of_states": {"bin_width_cm-1": 20, "percent_of_modes": [0, 0, 1, 3, 6, 9, 13, 4, 14, 7, 16, 25, 3]}, "mean_frequency_cm-1": 174, "mean_frequency_by_element_cm-1": {"Rh": 185, "Sb": 157, "Se": 181}, "debye_temperature_of_the_mean_frequency_K": 334, "widest_gap_cm-1": 0, "zero_point_energy_meV_per_atom": 32.4, "vibrational_free_energy_meV_per_atom": {"50 K": 32, "100 K": 29, "200 K": 12, "298 K": -15, "600 K": -143, "1000 K": -372}, "vibrational_entropy_J_per_K_mol_atoms": {"50 K": 2.2, "100 K": 9.3, "200 K": 22.4, "298 K": 31.5, "600 K": 48.3, "1000 K": 60.9}, "isochoric_heat_capacity_J_per_K_mol_atoms": {"50 K": 5.6, "100 K": 15.1, "200 K": 21.7, "298 K": 23.4, "600 K": 24.6, "1000 K": 24.8}, "isochoric_specific_heat_at_298_K_J_per_g_K": 0.231, "mean_on_site_force_constant_N_per_m": {"Rh": 223, "Sb": 196, "Se": 162}, "rms_displacement_along_one_axis_at_298_K_Å": {"Rh": 0.06, "Sb": 0.064, "Se": 0.066}, "rms_displacement_along_one_axis_at_0_K_Å": {"Rh": 0.032, "Sb": 0.032, "Se": 0.036}}, "structure": {"cell": {"a": 6.224}, "sites": [["Rh", "4a", 0.2539, 0.2539, 0.2539], ["Sb", "4a", 0.6271, 0.6271, 0.6271], ["Se", "4a", 0.8713, 0.8713, 0.8713]], "relaxed_in": "r²SCAN", "starting_structure": "a calculated one from the Materials Project"}, "ground_state": {"method": "r²SCAN", "program": "dft", "energy_above_hull_meV_per_atom": 0, "magnetic_order": "none"}, "notes_on_the_results": {"notes": ["The zone's boundary is listed only where a wave doubles the cell. The softest mode there has 46% of its kinetic energy on Sb, 30% on Rh and 24% on Se, and moves the atoms mostly across the wavevector. Sb moves furthest.", "The spectrum has no gap wider than 6 cm⁻¹.", "The remaining notes are on the crystal's structure and ground state.", "Without spin–orbit coupling, a narrow gap in r²SCAN of a compound of Sb, Te, Hg or Tl can be too wide as well as too narrow."]}, "run_times": {"this_property": ["r²SCAN single point (12 atoms, 256 k-points): 28 s on 4 vCPUs (AMD EPYC).", "r²SCAN single point, 28 runs: from 31 s (12 atoms, 256 k-points) to 2.1 min (24 atoms, 128 k-points) on 16 vCPUs (AMD EPYC), summing to 32 min.", "r²SCAN DFPT permittivity and Born charges with their ground state (12 atoms, 5×5×5 k-mesh, further k-points of its own for the field's response): 32 s on 16 vCPUs (AMD EPYC).", "phonopy, phonon spectrum and thermal properties from given force constants (12 atoms): 2 s on 4 vCPUs (Intel Xeon).", "phonopy, phonon density of states from given force constants (12 atoms): 1 s on 4 vCPUs (Intel Xeon).", "phonopy, phonon dispersion from given force constants (12 atoms): 2 s on 4 vCPUs (Intel Xeon).", "Together these used 8.7 vCPU-hours."]}}